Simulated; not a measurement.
{"formula": "BiPS4", "space_group": "Ibca", "property": "the gap and the moments in HISS, a hybrid with two range separations", "method": {"name": "a middle-range hybrid, starting from the crystal as relaxed in r²SCAN+rVV10", "program": "dft", "run_in": "HISS", "in_general": "HISS has exact exchange only at middle range (Lucero et al., 2012). Spin–orbit coupling and zero-point motion are left out. Allowing for those, in our tests it usually beat HSE06 in main-group semiconductors above 1.5 eV (tetrahedral ones mostly within 0.3), copper and silver halides, and wide-gap ionic crystals, though there it stays too narrow. Narrower gaps were too wide, and transition-metal oxides' by up to 3 eV. The DFT code gives the levels and the moments, and our own scripts find the band edges among them.", "caveats": ["Spin–orbit coupling, which is left out, may narrow this gap. In our tests on 266 insulators with bismuth, pooled over methods from PBE and r²SCAN to hybrids and G₀W₀, it took 0.45 eV off the gap in the median, and up to 1.7.", "The authors of HISS fitted its three parameters partly to the band gaps of a small set of solids, and this crystal may have been among them."]}, "notes": ["The DFT code calculated the crystal as relaxed in r²SCAN+rVV10, with no atom moved, in HISS, which has exact exchange only at middle range, on PBE: at most 36%, where two electrons are 0.8 Å apart, and none where they meet or are far apart."], "structure": {"cell": {"a": 11.058, "b": 10.6, "c": 19.535}, "sites": [["Bi", "8e", 0, 0.25, 0.1059], ["Bi", "8e", 0, 0.25, 0.3624], ["P", "8c", 0.0366, 0, 0.25], ["P", "8d", 0.25, 0.2814, 0], ["S", "16f", 0.0707, 0.0046, 0.6646], ["S", "16f", 0.0958, 0.1108, 0.4964], ["S", "16f", 0.1409, 0.1584, 0.2578], ["S", "16f", 0.2404, 0.1738, 0.0864]], "relaxed_in": "r²SCAN+rVV10", "starting_structure": "a measured one from the Crystallography Open Database"}, "values": {"band_gap_by_HISS_in_eV": 2.63, "excess_of_the_least_direct_gap_over_the_band_gap_by_HISS_in_eV": 0}, "notes_on_the_results": {"notes": ["Band gap (HISS): 2.63 eV, direct, at the zone-boundary point k = (0, 0, 1). Spin–orbit coupling, which is left out, may narrow this gap. In our tests on 266 insulators with bismuth, pooled over methods from PBE and r²SCAN to hybrids and G₀W₀, it took 0.45 eV off the gap in the median, and up to 1.7. r²SCAN+rVV10's own gap is 1.78 eV, and direct. Here k is in the reciprocal axes of the conventional cell."]}, "run_times": {"this_calculation": ["HISS single point with band energies (48 atoms, 9 k-points, bands at 6 k-points): 9.4 min on 32 vCPUs (AMD EPYC)."]}}